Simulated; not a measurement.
{"formula": "Cu2Al2Te3S", "space_group": "C2", "property": "point defect", "of": {"defect": "Yb on Cu's site"}, "method": {"name": "r²SCAN+rVV10 supercell at one k-point, searched from several starting structures in PBEsol, corrected for its size, and set against HSE06's band edges", "program": "VASP 6.6.1, with our DFT code for the band edges and the permittivity, and pydefect 0.10.1 for the correction", "known_error": "Levels of a 4f shell weren't checked against measurement, but in r²SCAN Eu's lay 1.1 and 2.9 eV nearer the valence band, in two crystals, than an empirical model of spectra puts them; formation energies were 0.5 eV off for Schottky and Frenkel pairs, nearly all in halides, and a like calculation of neutral oxygen vacancies was 0.8 eV off."}, "notes": ["Charges from +2 to −3 were calculated, in a supercell of 48 atoms whose images lie 10.9 Å apart. There, at one mean-value k-point, away from Γ, VASP relaxed 22 defect structures with PBEsol, and then, with r²SCAN+rVV10, the best at each charge that the defect held. A relaxation stops, often at its first step in the second functional, once it is predicted to gain under 4 meV more in the first or 8 meV in the second, and that gain is counted. One that runs out of steps may have up to 50 meV left. The size correction (after Kumagai and Oba) uses a static permittivity of 9.6 to 10.1 by axis.", "Only the nearest neighbours are listed, so longer bonds may be left out.", "The remaining notes are on the crystal's structure and ground state.", "r²SCAN+rVV10 puts Cu's and Ag's filled d levels too high, so such a compound's gap is typically 0.6 to 1.1 eV too narrow, and can close."], "caution": "Some of these results are doubtful; see the notes after them.", "structure": {"cell": {"a": 12.879, "b": 5.823, "c": 5.836, "beta": 116.21}, "sites": [["Cu", "4c", 0.1137, 0, 0.8369], ["Al", "4c", 0.1178, 0.4522, 0.387], ["Te", "2a", 0, 0.7277, 0], ["Te", "4c", 0.2496, 0.7212, 0.7611], ["S", "2b", 0, 0.229, 0.5]], "relaxed_in": "r²SCAN+rVV10", "starting_structure": "a calculated one from the Open Quantum Materials Database"}, "values": {"stable_charges": null, "transition_levels": null, "formation_energy_with_fermi_level_at_valence_band_top_eV": null, "formation_energy_with_fermi_level_in_mid_gap_eV": null}, "ground_state": {"method": "r²SCAN+rVV10", "program": "our DFT code", "energy_above_hull_meV_per_atom": 33, "magnetic_order": "none"}, "notes_on_the_results": {"notes": ["The band edges are HSE06's, by our DFT code, 2.1 eV apart. Aligned by the mean electrostatic potential, HSE06's valence-band top lies 0.55 eV below r²SCAN+rVV10's, and its conduction-band bottom 0.09 eV above r²SCAN+rVV10's, whose gap is 1.42 eV with the supercell's settings. These values leave out spin–orbit coupling, which narrows the ground state's gap by 0.07 eV. Unless it is said below, a deep level stays put while those edges move, so its depth changes by that edge's shift.", "The defect's levels aren't settled, since at a charge of +2, 0, −1 and −3 a run didn't finish or didn't settle.", "The study goes on without counting those runs of the defect, so none of the numbers below is settled. That leaves no calculated state at a charge of +2, though one there may be stable. It may lie far lower, so any formation energy below may be far too high, and any charge beyond those that were calculated is a guess. As the Fermi level rises through the gap, the defect's charge goes from +1 to 0, then −1. (+1/0) lies 1.61 eV above the valence-band top and 0.45 eV below the conduction-band bottom. (0/−1) lies 1.94 eV above the valence-band top and 0.12 eV below the conduction-band bottom.", "At a charge of +1, it has 1 S at 2.59 Å and 3 Te at 2.92 to 2.99 Å, where Cu had 1 S at 2.29 Å and 3 Te at 2.56 to 2.61 Å, and lies 0.4 Å off the site. At a charge of 0, with one unpaired electron and 47% of the atoms' spin on one Yb and one S, it has 1 S at 2.62 Å, 3 Te at 2.88 to 3.30 Å and 1 Cu at 3.00 Å, where Cu had 1 S at 2.29 Å and 3 Te at 2.56 to 2.61 Å, and lies 1.1 Å off the site. At a charge of −1, it has 1 S at 2.58 Å, 3 Te at 2.88 to 3.06 Å and 2 Al at 3.09 to 3.13 Å, where Cu had 1 S at 2.29 Å and 3 Te at 2.56 to 2.61 Å, and lies 0.5 Å off the site, and one Al atom has moved 1.1 Å towards the defect's site.", "Formation energy, not settled: 2.30 eV with the Fermi level in mid-gap (1.27 eV at the valence-band top and 2.76 eV at the conduction-band bottom), under the conditions of growth that favour the defect most, with chemical potentials, counted from the elements at 0 K, of −3.68 eV for Yb and 0.00 eV for Cu, in equilibrium with elemental Cu, solid Cu₇Te₄ from OQMD, solid CuAl₅S₈ from the Materials Project, solid CuAlTe₂ from the Materials Project and solid YbS from the Materials Project. These energies put the crystal 33 meV per atom above its competing phases of other formulas, so it is taken as level with them, which narrows the chemical potentials' range or fixes them.", "At a charge of 0 the defect can capture a hole from the valence-band top, which frees 1.61 eV. Its luminescence isn't settled, since its levels aren't, so these numbers are only for information. The atoms then move, by 12.6 amu^½ Å in mass-weighted distance, and give 0.80 eV to phonons, so the emission peaks at 0.81 eV. Of that relaxation, 0.03 eV is the correction for the cell's size, mostly for the ions' polarisation beyond it. The motion and its forces are only those within the cell. By the forces that set off that motion, the phonons' mean energy is 20 meV, and so the Huang–Rhys factor is 40. That makes the band 0.30 eV wide at half its height in the cold, and 0.49 eV at 300 K. The two states' parabolas cross 0.20 eV up, which is the classical barrier to capture without light. Any error in HSE06's gap passes into these energies.", "At a charge of 0, −1 and −3 at least one starting structure didn't settle, or rearranged the whole cell, and is left out. Where Yb has a partly filled d or f shell, its levels are less sure, since r²SCAN misplaces such a shell. Spin–orbit coupling is left out, though it is strong in the f shell of Yb. Not every starting structure settled in the search for a distortion that traps an electron at a charge of +1, so a lower state at a charge of 0 may have been missed."]}, "run_times": {"this_property": ["Our DFT code, r²SCAN single point, 2 runs (8 atoms): 8 s (48 k-points) and 55 s (200 k-points) on 4 vCPUs.", "Our DFT code, r²SCAN single point with band energies, 3 runs (8 atoms): from 7 s (48 k-points, bands at 20 k-points) to 31 s (48 k-points, bands at 106 k-points) on 4 vCPUs, summing to 51 s.", "Our DFT code, HSE06 single point with band energies (8 atoms, 75 k-points, bands at 3 k-points): 91 s on 16 vCPUs (AMD EPYC).", "Our DFT code, r²SCAN DFPT Γ-point phonons, permittivity and Born charges with their ground state (8 atoms, 128 k-points, further k-points of its own for the field's response): 1.9 min on 16 vCPUs (AMD EPYC).", "pydefect, finite-size charge corrections, 23 runs: 2 to 3 s each on 4 vCPUs, summing to 59 s.", "Its runs, timed or not, include those on the perfect crystal, and any on an element, but not those behind its hull of competing phases."]}}